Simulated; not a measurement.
{"subject": "A step of wet etching: the Si–O bond of Si(OSiH₃)₂(OH)–OSiH₃, attacked in water by HF with HCl, with 3 further water molecules", "context": "The cluster is a free molecule that stands for one site of SiO₂, with no lattice to hold it. The etchant is met in HF–HCl cleans. Clusters and etchants are crossed systematically, so this needn't be a workable etch, and one step's rate isn't a film's etch rate.", "cluster_smiles": "O[Si:1](O[SiH3])(O[SiH3])[O:2][SiH3]", "etchant_smiles": "[FH:3].Cl", "numbered_atoms": "1 is the centre, 2 leaves it, and 3 or an atom like it attacks. Protons on N, O, S and halogens are free to move, so the names are of the starting forms.", "total_charge": 0, "method": {"search": "A learned potential (OrbMol-v2), with a correction for the solvent that we fitted to DFT, searched at random for the complexes, intermediates and saddles, with protons passing directly or by way of the other molecules. It kept only paths on which the named etchant breaks the named bond, though a water may bind the centre too, and which leave the cluster's other bonds whole. So an attack by another of the molecules, on another bond or on a capping group may be faster. Most of that search ran on a quicker network that we taught to copy the potential, which then refined the lowest. All structures are closed shells, so no path by way of radicals, or of the solid's own electrons and holes, was searched.", "structures_and_vibrations": "B3LYP-D4 in PySCF, in a C-PCM continuum of water with SMD's radii (but at least 2 Å for metals), then converged the lowest candidates, followed each saddle downhill to both its ends by relaxations in short steps, and gave the vibrations, by differences of its forces. Its basis is def2-SVP on H to F, and def2-TZVP on heavier atoms without the main groups' f functions, with diffuse functions on N, chalcogens and halogens. Every structure, vibration and energy here is from DFT or beyond. ", "energies": "Final energies are single points by PySCF, in the def2-TZVPD basis with density fitting, in SMD's continuum of water at 25 °C, with SMD18's radii for Br and I and at least 2 Å for each metal. Elements past Kr have def2's scalar-relativistic core potentials, and there is no other relativity, no spin–orbit coupling and no counterpoise correction. The second continuum is C-PCM, with 1.2 times the van der Waals radii (1.32 Å for H, and at least 2.4 Å for metals) and no surface tensions. The values in a vacuum are on the same structures. There most ions with two or more negative charges don't bind their last electrons, which only the basis holds in. CCSD(T) is a composite estimate of its basis limit in a vacuum, with ωB97M-V's solvation energy added: Hartree–Fock in quadruple zeta, MP2's correlation extrapolated from triple and quadruple zeta (both by PySCF), and Psi4's DLPNO-CCSD(T) less its local MP2 in triple zeta, with its normal cut-offs, but for a tight one on pairs and looser ones on triples. The bases are jun-cc-pV(n+d)Z for H, B to F and Al to Cl, cc-pwCVnZ for the d block, and aug-cc-pwCVnZ less its highest diffuse shell for the heavier p block, with core potentials from Cu on. The d block's outer cores and the heavier p block's d shells are correlated, and other cores are frozen. On 14 small reactions of ours, the local approximation was 0.014 eV (0.6% of their mean size) from canonical CCSD(T) on average, and at most 0.04 eV (3%), and bound every complex a little too weakly.", "charges_and_bond_orders": "Charges, Wiberg's bond orders (both in intrinsic atomic orbitals) and frontier levels are ωB97M-V's in SMD. Atoms are numbered by their lines in that point's own structure, and angles are in degrees.", "free_energies": "A free energy adds to each method's energy the zero-point and thermal terms of a rigid rotor and harmonic oscillator, with Grimme's free-rotor entropy for soft modes, at 1 mol/L. Each state is the lowest arrangement that was found for it, with no symmetry number or entropy of conformers, so values are for one bond. Changes of conformer and of hydrogen bonds, the moves of protons away from an intermediate's centre or within the reactants' and products' complexes, and a metal's uptake of water are all taken to be fast.", "barriers_and_rates": "The barrier is the largest rise in free energy along the path, from the separate reactants, their complex, or any intermediate that is reached before that rise's top. B3LYP-D4, with estimated thermal terms, judges which minima off the path are so reached. But where such a minimum seemed deep enough to raise the barrier, and its way in lay within about 30 kJ/mol of that top, ωB97M-V at 25 °C settles it for all methods. Every method's barrier is along the path that is lowest by ωB97M-V, which needn't be its own lowest. Rates are Eyring's, with no tunnelling or recrossing. The continuum is that of pure water at 25 °C at every temperature, which is a rough stand-in for a hot or concentrated bath, and its own entropy is counted in the energy. Bringing molecules together costs a gas's entropy here, so a barrier from the separate reactants probably grows too fast with temperature, by roughly 15 kJ/mol in 100 K, and these rates give no reliable activation energy."}, "known_errors": "These calculations missed their check against measurements, in every method. On 31 measured rates of molecules in water, ωB97M-V's barriers are 13 kJ/mol (17%) off on average, which is over a hundredfold in rate. It orders 49 of 53 clearly different pairs of molecules' rates rightly, but its differences are about as far off as the measured ones are large. Against 19 etch rates of Si, Ge and their compounds, each taken as one site's barrier, it's 27 kJ/mol (30%) off, and orders only 16 of 21 clear pairs rightly, so it doesn't predict selectivities. Its 22 activation energies are 30 kJ/mol (51%) too low on average. No molecule tested an oxidation, fluoride's attack on Si, or any bond of Si or Ge but Si–O, and nothing tested HfO₂, ZrO₂, a low-k film or any III–V compound but AlN. For Si–O bonds, ωB97M-V's barriers are 13 kJ/mol (19%) too high on average for four methylsiloxanes with H₃O⁺ and OH⁻, but 30 (30%) too low against six etch rates of silica. In our own tests, three new searches in place of the one, with an earlier and less thorough way of following them up, moved 102 barriers by 4 kJ/mol (6%) on average, 13 of them by over 10, and by at most 26. Converging and vibrating the structures again in a triple-zeta basis on every atom moved 21 smaller cases' barriers by 1.2 kJ/mol (1.4%) on average, and by at most 4. The forces leave out the grid's response. Adding it, on a finer grid, moved 34 structures' free energies by 0.3 kJ/mol on average (0.4% of a typical barrier), and by at most 3.", "separate_reactants": {"about": "The zero of every level is the cluster alone at 1 mol/L, and the etchant together with its waters at 1 mol/L, each in the continuum. That leaves out the coming together of Cl⁻, H₃O⁺ and HF from a dilute bath, whose free energy is +45 kJ/mol by ωB97M-V at 1 mol/L, from three waters round each.", "cluster": {"centre": "Si2", "centre's_charge": 1.96, "centre's_neighbours": [{"atoms": "Si2–O7", "group": "O(Si), which leaves", "length_ang": 1.622, "bond_order": 0.72, "charge": -1.02, "hydrogen_bonds_accepted": 0}, {"atoms": "Si2–O1", "group": "OH", "length_ang": 1.63, "bond_order": 0.76, "charge": -0.91, "hydrogen_bonds_accepted": 0, "angle_from_the_leaving_atom": 111}, {"atoms": "Si2–O3", "group": "O(Si)", "length_ang": 1.622, "bond_order": 0.72, "charge": -1.02, "hydrogen_bonds_accepted": 0, "angle_from_the_leaving_atom": 109}, {"atoms": "Si2–O5", "group": "O(Si)", "length_ang": 1.616, "bond_order": 0.73, "charge": -1.02, "hydrogen_bonds_accepted": 0, "angle_from_the_leaving_atom": 110}], "highest_filled_eV": -11.045, "lowest_empty_eV": 0.694}, "etchant_with_its_waters": {"molecules": "Cl⁻ + HF + H₃O⁺ + 2 H₂O", "highest_filled_eV": -9.801, "imaginary_modes_counted_as_real_per_cm": ["38i"]}}, "mechanism": "associative: the centre takes a new group, and the bond breaks afterwards", "lowest_path_found": [{"point": "the reactants' complex", "molecules": "Si₄H₁₀O₄ + HF + Cl⁻ + H₃O⁺ + 2 H₂O", "free_energy_at_25_C_kJ_per_mol": {"ωB97M-V": 23.2, "PBE0-D3(BJ)": 20.5, "r²SCAN-D4": 20.2, "LC-ωPBE-D3(BJ)": 25.5, "ωB97M-V in C-PCM": 24.7}, "energy_without_thermal_terms_by_ωB97M-V_kJ_per_mol": -48.3, "centre": "Si2", "centre's_charge": 1.95, "centre's_neighbours": [{"atoms": "Si2–O7", "group": "O(Si), which leaves", "length_ang": 1.636, "bond_order": 0.7, "charge": -1.01, "hydrogen_bonds_accepted": 1}, {"atoms": "Si2–O1", "group": "OH", "length_ang": 1.636, "bond_order": 0.73, "charge": -0.87, "hydrogen_bonds_accepted": 1, "angle_from_the_leaving_atom": 109}, {"atoms": "Si2–O3", "group": "O(Si)", "length_ang": 1.612, "bond_order": 0.75, "charge": -1.01, "hydrogen_bonds_accepted": 0, "angle_from_the_leaving_atom": 108}, {"atoms": "Si2–O5", "group": "O(Si)", "length_ang": 1.611, "bond_order": 0.75, "charge": -1.01, "hydrogen_bonds_accepted": 0, "angle_from_the_leaving_atom": 111}]}, {"point": "saddle 1", "what": "Between the two ends of its descents, Si2–F9 forms, H14 moves from O13 to O1, H26 moves from F9 to O11 and H28 moves from O11 to O12.", "unstable_mode_per_cm": "199i", "that_mode_mostly_changes": ["Si2–F9", "F9–H26"], "free_energy_at_25_C_kJ_per_mol": {"ωB97M-V": 62.7, "PBE0-D3(BJ)": 72.5, "LC-ωPBE-D3(BJ)": 68.0, "ωB97M-V in C-PCM": 68.8}, "energy_without_thermal_terms_by_ωB97M-V_kJ_per_mol": -8.6, "centre": "Si2", "centre's_charge": 1.91, "centre's_neighbours": [{"atoms": "Si2–O7", "group": "O(Si), which leaves", "length_ang": 1.629, "bond_order": 0.73, "charge": -1.01, "hydrogen_bonds_accepted": 0}, {"atoms": "Si2–O1", "group": "OH", "length_ang": 1.723, "bond_order": 0.58, "charge": -0.82, "hydrogen_bonds_accepted": 1, "angle_from_the_leaving_atom": 98}, {"atoms": "Si2–O3", "group": "O(Si)", "length_ang": 1.623, "bond_order": 0.73, "charge": -1.01, "hydrogen_bonds_accepted": 0, "angle_from_the_leaving_atom": 120}, {"atoms": "Si2–O5", "group": "O(Si)", "length_ang": 1.631, "bond_order": 0.71, "charge": -1.01, "hydrogen_bonds_accepted": 0, "angle_from_the_leaving_atom": 116}, {"atoms": "Si2–F9", "group": "F", "length_ang": 2.161, "bond_order": 0.21, "charge": -0.59, "hydrogen_bonds_accepted": 1, "angle_from_the_leaving_atom": 83}], "other_changing_bonds": [{"atoms": "O1–H14", "length_ang": 1.39, "bond_order": 0.26}, {"atoms": "F9–H26", "length_ang": 1.275, "bond_order": 0.29}, {"atoms": "O11–H26", "length_ang": 1.099, "bond_order": 0.53}, {"atoms": "O11–H28", "length_ang": 1.031, "bond_order": 0.64}, {"atoms": "O12–H28", "length_ang": 1.521, "bond_order": 0.19}, {"atoms": "O13–H14", "length_ang": 1.078, "bond_order": 0.56}]}, {"point": "intermediate 1", "what": "an adduct", "molecules": "Si₄H₁₁O₄F + Cl⁻ + H₃O⁺ + 2 H₂O", "free_energy_at_25_C_kJ_per_mol": {"ωB97M-V": 30.5, "PBE0-D3(BJ)": 40.8, "r²SCAN-D4": 34.8, "LC-ωPBE-D3(BJ)": 38.7, "ωB97M-V in C-PCM": 37.3}, "energy_without_thermal_terms_by_ωB97M-V_kJ_per_mol": -53.4, "centre": "Si2", "centre's_charge": 1.91, "centre's_neighbours": [{"atoms": "Si2–O7", "group": "O(Si), which leaves", "length_ang": 1.643, "bond_order": 0.71, "charge": -1.01, "hydrogen_bonds_accepted": 0}, {"atoms": "Si2–O1", "group": "OH₂", "length_ang": 1.88, "bond_order": 0.41, "charge": -0.69, "hydrogen_bonds_accepted": 0, "angle_from_the_leaving_atom": 87}, {"atoms": "Si2–O3", "group": "O(Si)", "length_ang": 1.644, "bond_order": 0.71, "charge": -1.01, "hydrogen_bonds_accepted": 0, "angle_from_the_leaving_atom": 124}, {"atoms": "Si2–O5", "group": "O(Si)", "length_ang": 1.677, "bond_order": 0.65, "charge": -0.99, "hydrogen_bonds_accepted": 1, "angle_from_the_leaving_atom": 118}, {"atoms": "Si2–F9", "group": "F", "length_ang": 1.717, "bond_order": 0.49, "charge": -0.61, "hydrogen_bonds_accepted": 0, "angle_from_the_leaving_atom": 93}]}, {"point": "saddle 2", "what": "Between the two ends of its descents, H28 moves from O1 to O12.", "unstable_mode_per_cm": "320i", "that_mode_mostly_changes": ["O12–H28", "O1–H28"], "free_energy_at_25_C_kJ_per_mol": {"ωB97M-V": 43.4, "PBE0-D3(BJ)": 49.1, "r²SCAN-D4": 40.2, "LC-ωPBE-D3(BJ)": 46.4, "ωB97M-V in C-PCM": 45.6}, "energy_without_thermal_terms_by_ωB97M-V_kJ_per_mol": -29.1, "note": "By ωB97M-V, with the thermal terms, it lies under a neighbouring minimum, and so is no barrier from that side.", "centre": "Si2", "centre's_charge": 1.92, "centre's_neighbours": [{"atoms": "Si2–O7", "group": "O(Si), which leaves", "length_ang": 1.75, "bond_order": 0.53, "charge": -0.99, "hydrogen_bonds_accepted": 1}, {"atoms": "Si2–O1", "group": "OH₂", "length_ang": 1.737, "bond_order": 0.56, "charge": -0.74, "hydrogen_bonds_accepted": 0, "angle_from_the_leaving_atom": 87}, {"atoms": "Si2–O3", "group": "O(Si)", "length_ang": 1.656, "bond_order": 0.69, "charge": -1.0, "hydrogen_bonds_accepted": 0, "angle_from_the_leaving_atom": 92}, {"atoms": "Si2–O5", "group": "O(Si)", "length_ang": 1.651, "bond_order": 0.7, "charge": -1.01, "hydrogen_bonds_accepted": 0, "angle_from_the_leaving_atom": 92}, {"atoms": "Si2–F9", "group": "F", "length_ang": 1.725, "bond_order": 0.49, "charge": -0.62, "hydrogen_bonds_accepted": 0, "angle_from_the_leaving_atom": 173}], "other_changing_bonds": [{"atoms": "O1–H28", "length_ang": 1.167, "bond_order": 0.45}, {"atoms": "O12–H28", "length_ang": 1.246, "bond_order": 0.38}]}, {"point": "intermediate 2", "what": "an adduct", "molecules": "Si₄H₁₀O₄F⁻ + Cl⁻ + 2 H₃O⁺ + H₂O", "free_energy_at_25_C_kJ_per_mol": {"ωB97M-V": 50.5, "PBE0-D3(BJ)": 56.8, "r²SCAN-D4": 48.9, "LC-ωPBE-D3(BJ)": 56.4}, "energy_without_thermal_terms_by_ωB97M-V_kJ_per_mol": -36.7, "centre": "Si2", "centre's_charge": 1.9, "centre's_neighbours": [{"atoms": "Si2–O7", "group": "O(Si), which leaves", "length_ang": 1.662, "bond_order": 0.67, "charge": -1.01, "hydrogen_bonds_accepted": 0}, {"atoms": "Si2–O1", "group": "OH", "length_ang": 1.698, "bond_order": 0.64, "charge": -0.83, "hydrogen_bonds_accepted": 1, "angle_from_the_leaving_atom": 120}, {"atoms": "Si2–O3", "group": "O(Si)", "length_ang": 1.777, "bond_order": 0.5, "charge": -0.97, "hydrogen_bonds_accepted": 1, "angle_from_the_leaving_atom": 90}, {"atoms": "Si2–O5", "group": "O(Si)", "length_ang": 1.659, "bond_order": 0.69, "charge": -1.02, "hydrogen_bonds_accepted": 0, "angle_from_the_leaving_atom": 121}, {"atoms": "Si2–F9", "group": "F", "length_ang": 1.741, "bond_order": 0.48, "charge": -0.63, "hydrogen_bonds_accepted": 0, "angle_from_the_leaving_atom": 91}]}, {"point": "saddle 3", "what": "Between the two ends of its descents, H31 moves from O13 to O7.", "unstable_mode_per_cm": "522i", "that_mode_mostly_changes": ["O7–H31", "O13–H31"], "free_energy_at_25_C_kJ_per_mol": {"ωB97M-V": 51.4, "PBE0-D3(BJ)": 55.3, "r²SCAN-D4": 46.7, "LC-ωPBE-D3(BJ)": 52.8}, "energy_without_thermal_terms_by_ωB97M-V_kJ_per_mol": -22.5, "centre": "Si2", "centre's_charge": 1.92, "centre's_neighbours": [{"atoms": "Si2–O7", "group": "O(Si), which leaves", "length_ang": 1.818, "bond_order": 0.46, "charge": -0.91, "hydrogen_bonds_accepted": 1}, {"atoms": "Si2–O1", "group": "OH", "length_ang": 1.69, "bond_order": 0.65, "charge": -0.82, "hydrogen_bonds_accepted": 1, "angle_from_the_leaving_atom": 87}, {"atoms": "Si2–O3", "group": "O(Si)", "length_ang": 1.654, "bond_order": 0.68, "charge": -1.01, "hydrogen_bonds_accepted": 0, "angle_from_the_leaving_atom": 88}, {"atoms": "Si2–O5", "group": "O(Si)", "length_ang": 1.651, "bond_order": 0.7, "charge": -1.02, "hydrogen_bonds_accepted": 0, "angle_from_the_leaving_atom": 90}, {"atoms": "Si2–F9", "group": "F", "length_ang": 1.716, "bond_order": 0.5, "charge": -0.62, "hydrogen_bonds_accepted": 0, "angle_from_the_leaving_atom": 177}], "other_changing_bonds": [{"atoms": "O7–H31", "length_ang": 1.211, "bond_order": 0.41}, {"atoms": "O13–H31", "length_ang": 1.204, "bond_order": 0.42}]}, {"point": "intermediate 3", "what": "an adduct", "molecules": "Si₄H₁₁O₄F + Cl⁻ + H₃O⁺ + 2 H₂O", "free_energy_at_25_C_kJ_per_mol": {"ωB97M-V": 38.7, "PBE0-D3(BJ)": 47.7, "r²SCAN-D4": 43.4, "LC-ωPBE-D3(BJ)": 45.0, "ωB97M-V in C-PCM": 40.4}, "energy_without_thermal_terms_by_ωB97M-V_kJ_per_mol": -41.9, "centre": "Si2", "centre's_charge": 1.92, "centre's_neighbours": [{"atoms": "Si2–O7", "group": "OH(Si), which leaves", "length_ang": 1.967, "bond_order": 0.34, "charge": -0.84, "hydrogen_bonds_accepted": 0}, {"atoms": "Si2–O1", "group": "OH", "length_ang": 1.669, "bond_order": 0.69, "charge": -0.85, "hydrogen_bonds_accepted": 1, "angle_from_the_leaving_atom": 87}, {"atoms": "Si2–O3", "group": "O(Si)", "length_ang": 1.64, "bond_order": 0.69, "charge": -1.01, "hydrogen_bonds_accepted": 0, "angle_from_the_leaving_atom": 84}, {"atoms": "Si2–O5", "group": "O(Si)", "length_ang": 1.629, "bond_order": 0.72, "charge": -1.01, "hydrogen_bonds_accepted": 0, "angle_from_the_leaving_atom": 89}, {"atoms": "Si2–F9", "group": "F", "length_ang": 1.692, "bond_order": 0.51, "charge": -0.6, "hydrogen_bonds_accepted": 1, "angle_from_the_leaving_atom": 177}]}, {"point": "saddle 4", "what": "Between the two ends of its descents, Si2–O7 breaks.", "unstable_mode_per_cm": "122i", "that_mode_mostly_changes": ["Si2–O7"], "free_energy_at_25_C_kJ_per_mol": {"ωB97M-V": 39.0, "PBE0-D3(BJ)": 49.0, "r²SCAN-D4": 45.3, "LC-ωPBE-D3(BJ)": 47.6, "ωB97M-V in C-PCM": 40.1}, "energy_without_thermal_terms_by_ωB97M-V_kJ_per_mol": -38.8, "centre": "Si2", "centre's_charge": 1.95, "centre's_neighbours": [{"atoms": "Si2–O7", "group": "OH(Si), which leaves", "length_ang": 2.238, "bond_order": 0.21, "charge": -0.86, "hydrogen_bonds_accepted": 0}, {"atoms": "Si2–O1", "group": "OH", "length_ang": 1.653, "bond_order": 0.72, "charge": -0.85, "hydrogen_bonds_accepted": 1, "angle_from_the_leaving_atom": 82}, {"atoms": "Si2–O3", "group": "O(Si)", "length_ang": 1.621, "bond_order": 0.72, "charge": -1.01, "hydrogen_bonds_accepted": 0, "angle_from_the_leaving_atom": 81}, {"atoms": "Si2–O5", "group": "O(Si)", "length_ang": 1.613, "bond_order": 0.75, "charge": -1.01, "hydrogen_bonds_accepted": 0, "angle_from_the_leaving_atom": 85}, {"atoms": "Si2–F9", "group": "F", "length_ang": 1.658, "bond_order": 0.55, "charge": -0.59, "hydrogen_bonds_accepted": 1, "angle_from_the_leaving_atom": 176}]}, {"point": "the products' complex", "molecules": "Si₃H₇O₃F + SiH₄O + Cl⁻ + H₃O⁺ + 2 H₂O", "free_energy_at_25_C_kJ_per_mol": {"ωB97M-V": 9.3, "PBE0-D3(BJ)": 11.5, "r²SCAN-D4": 10.5, "LC-ωPBE-D3(BJ)": 14.6, "ωB97M-V in C-PCM": 10.6}, "energy_without_thermal_terms_by_ωB97M-V_kJ_per_mol": -68.1, "centre": "Si2", "centre's_charge": 2.01, "centre's_neighbours": [{"atoms": "Si2–O7", "group": "OH(Si), which leaves", "length_ang": 3.605, "bond_order": 0, "charge": -0.88, "hydrogen_bonds_accepted": 1}, {"atoms": "Si2–O1", "group": "OH", "length_ang": 1.63, "bond_order": 0.74, "charge": -0.89, "hydrogen_bonds_accepted": 1}, {"atoms": "Si2–O3", "group": "O(Si)", "length_ang": 1.601, "bond_order": 0.76, "charge": -1.01, "hydrogen_bonds_accepted": 0}, {"atoms": "Si2–O5", "group": "O(Si)", "length_ang": 1.6, "bond_order": 0.76, "charge": -1.01, "hydrogen_bonds_accepted": 0}, {"atoms": "Si2–F9", "group": "F", "length_ang": 1.607, "bond_order": 0.63, "charge": -0.58, "hydrogen_bonds_accepted": 0}]}], "barrier": {"at_25_C_kJ_per_mol": {"ωB97M-V": 62.7, "PBE0-D3(BJ)": 72.5, "LC-ωPBE-D3(BJ)": 68.0, "ωB97M-V in C-PCM": 68.8}, "range_over_the_methods_kJ_per_mol": 10.9, "that_range_as_percent_of_ωB97M-V's_barrier": 17, "by_ωB97M-V_it_runs": "from the separate reactants to saddle 1", "its_parts_by_ωB97M-V_kJ_per_mol": {"energy_in_a_vacuum": -23.7, "the_continuum": 15.1, "zero_point_energy": 11.4, "thermal_enthalpy": -1.9, "minus_T_times_entropy": 61.8}, "the_same_rise_by_the_structures'_B3LYP-D4_kJ_per_mol": 74.1}, "rates": [{"celsius": 25, "barrier_by_ωB97M-V_kJ_per_mol": 62.7, "log10_of_the_rate_per_second_with_1_mol_per_L_of_etchant_with_its_parts_together": {"ωB97M-V": 1.8, "PBE0-D3(BJ)": 0.1, "r²SCAN-D4": 2.0, "LC-ωPBE-D3(BJ)": 0.9, "ωB97M-V in C-PCM": 0.7}}, {"celsius": 80, "barrier_by_ωB97M-V_kJ_per_mol": 73.9, "log10_of_the_rate_per_second_with_1_mol_per_L_of_etchant_with_its_parts_together": {"ωB97M-V": 1.9, "PBE0-D3(BJ)": 0.5, "r²SCAN-D4": 2.1, "LC-ωPBE-D3(BJ)": 1.1, "ωB97M-V in C-PCM": 1.0}}], "another_path": {"mechanism": "associative: the centre takes a new group, and the bond breaks afterwards", "points": ["the reactants' complex", {"point": "saddle 5", "what": "Between the two ends of its descents, Si2–F9 forms and H24 moves from F9 to O12.", "unstable_mode_per_cm": "163i", "that_mode_mostly_changes": ["Si2–F9", "F9–H24"], "free_energy_at_25_C_kJ_per_mol": {"ωB97M-V": 63.3, "PBE0-D3(BJ)": 70.1, "r²SCAN-D4": 61.9, "LC-ωPBE-D3(BJ)": 69.1, "ωB97M-V in C-PCM": 70.3}, "energy_without_thermal_terms_by_ωB97M-V_kJ_per_mol": -18.8, "centre": "Si2", "centre's_charge": 1.9, "centre's_neighbours": [{"atoms": "Si2–O7", "group": "O(Si), which leaves", "length_ang": 1.633, "bond_order": 0.71, "charge": -1.01, "hydrogen_bonds_accepted": 0}, {"atoms": "Si2–O1", "group": "OH", "length_ang": 1.673, "bond_order": 0.69, "charge": -0.85, "hydrogen_bonds_accepted": 1, "angle_from_the_leaving_atom": 118}, {"atoms": "Si2–O3", "group": "O(Si)", "length_ang": 1.634, "bond_order": 0.72, "charge": -1.0, "hydrogen_bonds_accepted": 0, "angle_from_the_leaving_atom": 118}, {"atoms": "Si2–O5", "group": "O(Si)", "length_ang": 1.7, "bond_order": 0.6, "charge": -1.01, "hydrogen_bonds_accepted": 1, "angle_from_the_leaving_atom": 99}, {"atoms": "Si2–F9", "group": "F", "length_ang": 2.074, "bond_order": 0.26, "charge": -0.59, "hydrogen_bonds_accepted": 1, "angle_from_the_leaving_atom": 83}], "other_changing_bonds": [{"atoms": "F9–H24", "length_ang": 1.304, "bond_order": 0.27}, {"atoms": "O12–H24", "length_ang": 1.087, "bond_order": 0.55}], "other_imaginary_modes_counted_as_real_per_cm": ["15i"]}, "intermediate 2", "saddle 3", "intermediate 3", "saddle 4", "the products' complex"], "barrier_at_25_C_kJ_per_mol": {"ωB97M-V": 63.3, "PBE0-D3(BJ)": 70.1, "r²SCAN-D4": 61.9, "LC-ωPBE-D3(BJ)": 69.1, "ωB97M-V in C-PCM": 70.3}}, "net_reaction": {"about": "That bond's reaction with the neutral reagent, between separate molecules in the continuum with no explicit water, each at 1 mol/L but for water, which is pure. Against eight measured equilibria, ωB97M-V's net reactions are 28 kJ/mol (109%) too favourable for the four in which HF replaces a borate's OH, and 6 (47%) off on average for the rest. Against the NBS tables (Wagman et al., J. Phys. Chem. Ref. Data 11, Suppl. 2, 1982), ωB97M-V in SMD hydrates a lone HF 14 kJ/mol (43%) too weakly, and a water 4 kJ/mol (16%) too strongly, which by itself makes the side with HF too high.", "smiles": "F + O[Si](O[SiH3])(O[SiH3])O[SiH3] >> O[SiH3] + O[Si](F)(O[SiH3])O[SiH3]", "free_energy_at_25_C_kJ_per_mol": {"ωB97M-V": -27.0, "PBE0-D3(BJ)": -24.5, "r²SCAN-D4": -29.9, "LC-ωPBE-D3(BJ)": -22.6, "CCSD(T)": -26.2, "ωB97M-V in C-PCM": -24.2}, "energy_without_thermal_terms_by_ωB97M-V_kJ_per_mol": -20.9}, "other_saddles_or_held_points": {"about": "These are the structures' own B3LYP-D4 energies, with no thermal terms, above the reactants' complex. None is on the paths above.", "list": [{"between": ["intermediate 2", "an adduct"], "is_a_saddle": true, "energy_kJ_per_mol": 33.2, "changing_bonds_ang": ["O–H 1.22", "O–H 1.19"]}, {"between": ["the reactants' complex", "intermediate 3"], "is_a_saddle": true, "energy_kJ_per_mol": 63.0, "changing_bonds_ang": ["Si–F 2.16", "O–H 1.46", "F–H 1.28", "O–H 1.10", "O–H 1.03", "O–H 1.05", "O–H 1.52"]}, {"between": ["the reactants' complex", "an adduct"], "is_a_saddle": true, "energy_kJ_per_mol": 63.3, "changing_bonds_ang": ["Si–F 2.17", "O–H 1.47", "F–H 1.27", "O–H 1.10", "O–H 1.05"]}]}, "starts_in_the_search": 10192, "series": ["Si–OSiH₃, with OH or OSiH₃ on the centre, in which what changes is the number of OSiH₃ groups on the centre", "Si(OSiH₃)₂R–OSiH₃, in which what changes is the group R on the centre", "Si(OH)–OSiH₃, with OSiH₃ or NHSiH₃ on the centre, in which what changes is the number of NHSiH₃ groups on the centre", "M(OSiH₃)₂(OH)–OSiH₃, in which what changes is the element M", "Si(OSiH₃)₂(OH)–OSiH₃ with each etchant"], "structures_ang": {"the separate cluster": ["O -2.136 1.673 -0.412", "Si -0.853 0.694 -0.181", "O -0.679 -0.334 -1.424", "Si -0.400 -1.881 -1.924", "O -1.164 -0.119 1.180", "Si -0.639 -0.753 2.608", "O 0.509 1.562 -0.025", "Si 2.131 1.660 -0.311", "H -2.162 2.243 -1.194", "H -0.120 -2.741 -0.749", "H 0.766 -1.879 -2.837", "H -1.598 -2.378 -2.639", "H -0.802 -2.225 2.562", "H 0.788 -0.408 2.813", "H -1.459 -0.191 3.706", "H 2.403 2.894 -1.083", "H 2.575 0.473 -1.080", "H 2.839 1.712 0.989"], "the reactants' complex": ["O -1.190 0.347 0.262", "Si 0.093 0.966 -0.543", "O -0.320 2.274 -1.391", "Si -0.222 3.899 -1.670", "O 1.200 1.350 0.563", "Si 2.544 0.984 1.450", "O 0.669 -0.163 -1.577", "Si 1.167 -0.232 -3.170", "F 0.940 -2.318 2.024", "Cl -2.689 -2.140 -0.670", "O 0.367 -2.662 -0.259", "O -2.942 -2.244 2.435", "O -0.960 -0.705 2.653", "H -1.741 -0.380 -0.142", "H 0.856 4.481 -0.837", "H 0.076 4.102 -3.106", "H -1.521 4.520 -1.328", "H 2.133 0.662 2.835", "H 3.428 2.171 1.449", "H 3.242 -0.171 0.841", "H 0.018 0.057 -4.057", "H 1.666 -1.605 -3.392", "H 2.243 0.760 -3.390", "H -1.805 -1.325 2.648", "H 0.689 -2.481 1.001", "H -0.620 -2.640 -0.357", "H -2.998 -2.280 1.447", "H -3.786 -1.864 2.731", "H -0.173 -1.315 2.512", "H -1.032 -0.178 1.794", "H 0.667 -1.872 -0.757"], "saddle 1": ["O 0.933 -1.930 1.113", "Si 1.042 -0.395 0.338", "O 0.290 0.391 1.543", "Si -0.283 1.877 1.963", "O 0.216 -0.695 -1.035", "Si -0.571 -1.875 -1.865", "O 2.662 -0.315 0.193", "Si 3.799 0.671 -0.490", "F 1.138 1.585 -0.522", "Cl -3.230 -0.569 1.492", "O -0.659 2.016 -2.012", "O -2.822 0.929 -1.206", "O -1.194 -2.558 2.195", "H -0.252 -2.303 1.736", "H -1.242 2.411 0.972", "H 0.837 2.833 2.139", "H -0.968 1.713 3.266", "H -1.082 -1.279 -3.120", "H 0.370 -2.977 -2.188", "H -1.699 -2.417 -1.073", "H 3.880 1.973 0.209", "H 5.092 -0.037 -0.326", "H 3.549 0.872 -1.936", "H -0.831 2.973 -2.029", "H -2.871 0.432 -0.351", "H 0.178 1.822 -1.326", "H -1.083 -2.530 3.163", "H -1.513 1.557 -1.661", "H -3.220 0.346 -1.870", "H -1.900 -1.847 1.947", "H 1.433 -2.672 0.740"], "intermediate 1": ["O 0.291 1.183 0.817", "Si -0.949 -0.207 0.568", "O -0.275 -0.903 1.895", "Si -0.435 -2.338 2.694", "O -0.263 -0.551 -0.924", "Si -0.940 -1.379 -2.212", "O -2.111 0.954 0.630", "Si -3.758 1.007 0.563", "F -2.104 -1.464 0.380", "Cl 0.358 3.383 -1.208", "O 2.845 0.387 1.273", "O 2.357 -0.275 -1.217", "O 2.564 1.792 -2.609", "H 0.317 1.921 0.131", "H -1.782 -2.459 3.301", "H -0.199 -3.479 1.776", "H 0.590 -2.349 3.764", "H -1.005 -2.831 -1.937", "H -2.285 -0.843 -2.510", "H -0.029 -1.132 -3.352", "H -4.355 0.223 1.671", "H -4.253 0.489 -0.734", "H -4.147 2.430 0.704", "H 1.223 0.938 1.054", "H 1.361 -0.378 -1.114", "H 3.530 1.046 1.478", "H 2.960 -0.328 1.921", "H 2.501 0.590 -1.809", "H 2.692 -0.069 -0.291", "H 3.417 2.245 -2.507", "H 1.886 2.396 -2.198"], "saddle 2": ["O 0.600 1.088 0.842", "Si -0.825 0.530 0.020", "O -1.540 1.444 -1.161", "Si -2.702 2.611 -1.238", "O -1.457 -0.930 0.462", "Si -2.533 -1.450 1.596", "O 0.253 -0.212 -1.140", "Si 0.499 0.192 -2.726", "F -1.709 1.351 1.254", "Cl 4.338 -1.314 -0.195", "O 0.834 -2.404 2.297", "O 2.813 1.307 -0.095", "O 1.514 -2.200 -0.169", "H 0.480 1.634 1.636", "H -2.876 2.947 -2.670", "H -2.286 3.827 -0.499", "H -3.988 2.116 -0.692", "H -2.622 -2.923 1.467", "H -3.875 -0.863 1.357", "H -2.088 -1.108 2.968", "H 1.628 -0.653 -3.188", "H -0.689 -0.104 -3.561", "H 0.872 1.618 -2.880", "H 0.986 -1.409 -0.575", "H 1.485 -2.899 2.821", "H 0.803 -1.522 2.703", "H 3.329 1.937 0.437", "H 1.677 1.168 0.398", "H 3.335 0.449 -0.101", "H 1.247 -2.290 0.818", "H 2.496 -1.937 -0.188"], "intermediate 2": ["O -1.009 -0.127 -1.364", "Si 0.160 0.872 -0.642", "O 1.112 -0.573 -0.242", "Si 2.527 -1.033 -0.981", "O 0.013 1.243 0.969", "Si -0.686 2.474 1.810", "O 1.430 1.449 -1.544", "Si 1.729 2.781 -2.465", "F -0.804 2.252 -1.086", "Cl -0.348 -4.443 0.161", "O 0.385 -1.952 1.689", "O -2.166 -1.338 2.212", "O -2.153 -2.115 -0.306", "H -1.629 -1.345 -0.769", "H 3.653 -0.125 -0.663", "H 2.839 -2.374 -0.425", "H 2.368 -1.152 -2.449", "H -2.158 2.487 1.624", "H -0.391 2.233 3.243", "H -0.127 3.790 1.418", "H 0.800 2.859 -3.619", "H 3.116 2.649 -2.969", "H 1.622 4.023 -1.662", "H -1.739 0.375 -1.760", "H -2.484 -0.442 2.411", "H 0.210 -2.854 1.268", "H -0.508 -1.629 2.005", "H -1.552 -2.932 -0.241", "H -2.608 -1.923 2.850", "H -2.300 -1.811 0.643", "H 0.696 -1.319 0.881"], "saddle 3": ["O 0.676 1.074 0.726", "Si -0.825 0.627 0.090", "O -1.522 1.516 -1.119", "Si -2.551 2.797 -1.254", "O -1.511 -0.787 0.597", "Si -2.558 -1.220 1.795", "O 0.087 -0.281 -1.194", "Si 0.072 0.081 -2.830", "F -1.612 1.542 1.311", "Cl 4.389 -0.688 2.213", "O 1.588 -2.067 2.125", "O 2.980 0.523 -0.034", "O 1.159 -2.303 -0.425", "H 0.652 1.626 1.522", "H -2.710 3.063 -2.703", "H -1.988 3.998 -0.592", "H -3.872 2.477 -0.663", "H -2.775 -2.680 1.670", "H -3.857 -0.521 1.647", "H -1.988 -0.925 3.132", "H 0.558 1.455 -3.077", "H 1.027 -0.888 -3.423", "H -1.262 -0.129 -3.430", "H 2.024 -2.408 -0.856", "H 2.472 -1.639 2.238", "H 0.955 -1.431 2.495", "H 1.991 0.743 0.277", "H 2.930 -0.144 -0.743", "H 3.492 0.093 0.755", "H 1.340 -2.213 0.574", "H 0.640 -1.292 -0.823"], "intermediate 3": ["O -0.398 -1.211 -1.142", "Si -0.782 -0.063 0.007", "O -2.216 0.730 -0.038", "Si -3.715 0.656 0.652", "O 0.412 0.444 0.993", "Si 1.273 1.690 1.627", "O -0.235 1.296 -1.305", "Si -1.187 2.583 -1.857", "F -1.316 -1.267 1.069", "Cl 2.614 1.227 -1.927", "O 0.525 -3.136 1.991", "O 1.501 -2.871 -0.367", "O 3.436 -1.245 -0.238", "H -0.174 -0.878 -2.024", "H -4.489 1.795 0.110", "H -3.609 0.775 2.125", "H -4.383 -0.619 0.299", "H 0.768 1.959 2.997", "H 2.697 1.300 1.701", "H 1.118 2.917 0.811", "H -2.353 2.056 -2.591", "H -1.593 3.442 -0.728", "H -0.297 3.331 -2.773", "H 3.204 -0.451 -0.787", "H 0.759 1.289 -1.554", "H 0.142 -4.004 2.193", "H -0.239 -2.539 1.851", "H 0.760 -2.312 -0.758", "H 1.188 -3.068 0.591", "H 2.327 -2.237 -0.313", "H 4.262 -1.590 -0.614"], "saddle 4": ["O -0.443 -1.247 -1.069", "Si -0.825 -0.182 0.137", "O -2.207 0.660 0.036", "Si -3.750 0.746 0.622", "O 0.394 0.438 0.992", "Si 1.214 1.724 1.612", "O -0.228 1.304 -1.427", "Si -1.164 2.610 -1.888", "F -1.297 -1.357 1.207", "Cl 2.706 1.274 -1.874", "O 0.639 -3.277 1.993", "O 1.525 -2.896 -0.387", "O 3.440 -1.256 -0.261", "H -0.241 -0.843 -1.928", "H -4.385 1.927 -0.002", "H -3.720 0.901 2.095", "H -4.494 -0.484 0.261", "H 0.678 2.005 2.967", "H 2.643 1.362 1.714", "H 1.038 2.924 0.765", "H -2.384 2.116 -2.560", "H -1.524 3.440 -0.718", "H -0.352 3.412 -2.834", "H 3.214 -0.443 -0.788", "H 0.764 1.326 -1.610", "H 0.295 -4.167 2.168", "H -0.148 -2.701 1.938", "H 0.765 -2.347 -0.747", "H 1.242 -3.127 0.573", "H 2.342 -2.245 -0.339", "H 4.263 -1.596 -0.647"], "the products' complex": ["O -1.992 -0.167 0.565", "Si -1.721 1.121 -0.396", "O -1.357 0.693 -1.895", "Si -1.479 -0.195 -3.283", "O -0.623 2.088 0.251", "Si 0.615 3.175 0.300", "O 1.421 -0.646 -0.327", "Si 2.316 -0.207 -1.654", "F -3.101 1.944 -0.423", "Cl -0.838 -2.738 -0.505", "O 1.492 0.351 2.182", "O -0.775 -0.487 2.900", "O -0.636 -3.029 2.620", "H -1.708 -1.060 0.213", "H -1.594 0.756 -4.413", "H -0.262 -1.017 -3.442", "H -2.681 -1.056 -3.222", "H 0.285 4.322 -0.579", "H 1.863 2.535 -0.168", "H 0.766 3.634 1.697", "H 1.627 0.831 -2.456", "H 2.575 -1.392 -2.508", "H 3.588 0.343 -1.132", "H -0.647 -3.077 1.633", "H 0.723 -1.345 -0.410", "H 2.228 -0.052 2.669", "H 1.544 -0.015 1.261", "H -1.328 -0.264 2.094", "H 0.219 -3.404 2.886", "H 0.180 -0.127 2.672", "H -0.701 -1.516 2.874"], "saddle 5": ["O 1.427 -0.322 1.015", "Si -0.209 -0.188 0.696", "O -1.279 -0.437 1.906", "Si -2.050 -1.687 2.661", "O -0.231 1.511 0.716", "Si -1.148 2.555 1.610", "O -0.706 -0.434 -0.840", "Si -1.236 0.401 -2.154", "F -0.060 -2.257 0.698", "Cl 2.192 -1.351 -3.033", "O 1.657 2.750 -0.933", "O 0.546 -3.213 -1.406", "O 2.952 0.581 -0.892", "H 2.457 0.199 -0.092", "H -2.811 -2.513 1.696", "H -2.998 -1.064 3.616", "H -1.094 -2.531 3.416", "H -0.860 2.425 3.059", "H -2.595 2.336 1.375", "H -0.783 3.921 1.163", "H -0.198 1.324 -2.663", "H -1.584 -0.588 -3.199", "H -2.447 1.183 -1.799", "H 0.253 -2.768 -0.459", "H 2.703 -0.020 -1.673", "H 0.946 2.422 -0.331", "H 2.113 3.451 -0.440", "H 1.093 -2.548 -1.955", "H -0.260 -3.410 -1.918", "H 1.709 -1.237 1.175", "H 2.502 1.513 -1.017"]}, "run_times": ["search by a learned potential (OrbMol-v2) plus a model of solvation (31 atoms): 653 s on 32 vCPUs (AMD EPYC).", "convergence of saddles, with the descents to their ends, by B3LYP-D4 in C-PCM water, in PySCF, 8 runs (31 atoms): 606 to 1,071 s each on 16 vCPUs (AMD EPYC, Intel Xeon).", "relaxation of the lowest candidates by B3LYP-D4 in C-PCM water, in PySCF, 7 runs (31 atoms): 63 to 627 s each on 16 vCPUs (AMD EPYC).", "vibrations by B3LYP-D4 in C-PCM water, in PySCF, 10 runs (31 atoms): 923 to 1,139 s each on 32 vCPUs (AMD EPYC, Intel Xeon).", "def2-TZVPD single points in PySCF, in four functionals in SMD water, and in ωB97M-V also in C-PCM and a vacuum, 13 runs (31 atoms): 676 to 1,180 s each on 8 vCPUs (AMD EPYC, Intel Xeon).", "search by a learned potential (OrbMol-v2) plus a model of solvation, 5 runs (13 to 18 atoms): 109 to 255 s each on 16 vCPUs (AMD EPYC, Intel Xeon).", "relaxation of the lowest candidates by B3LYP-D4 in C-PCM water, in PySCF (18 atoms): 395 s on 8 vCPUs (AMD EPYC).", "vibrations by B3LYP-D4 in C-PCM water, in PySCF, 2 runs (14 to 18 atoms): 130 to 315 s each on 16 vCPUs (AMD EPYC).", "relaxation of the lowest candidates by B3LYP-D4 in C-PCM water, in PySCF, 9 runs (2 to 14 atoms): 12 to 327 s each on 4 vCPUs (AMD EPYC).", "vibrations by B3LYP-D4 in C-PCM water, in PySCF, 4 runs (2 to 13 atoms): 7 to 188 s each on 4 vCPUs (AMD EPYC).", "def2-TZVPD single points in PySCF, in four functionals in SMD water, and in ωB97M-V also in C-PCM and a vacuum, 6 runs (2 to 18 atoms): 11 to 286 s each on 4 vCPUs (AMD EPYC).", "search by a learned potential (OrbMol-v2) plus a model of solvation, 2 runs (2 to 6 atoms): 11 to 18 s each on 4 vCPUs (AMD EPYC)."]}